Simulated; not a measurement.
{"formula": "SrCaZnP2", "space_group": "Cmc2_1", "property": "Raman spectrum", "method": {"name": "harmonic modes at Γ, from force constants, Born charges and Raman tensors by perturbation theory in r²SCAN, with Placzek's formula for a powder's areas at 532 nm and 300 K, off resonance", "program": "The DFT code, with our own scripts for the modes, their symmetries and their areas", "known_error": "In our tests on 40 insulators, half of 110 measured Raman lines were met within 1.4%, and nine in ten within 7%; the line of largest area was the one that is measured strongest in 8 of 10 crystals (whose spectra we took from memory), and no efficiency was set against a measured one."}, "notes": ["Strongest means of largest area. Widths aren't calculated, and a narrow line may stand taller.", "Only a few kinds of bond are examined in naming a mode's motion, so it may also stretch others.", "Stability away from Γ wasn't calculated.", "The remaining notes are on the crystal's structure and ground state.", "The gap in r²SCAN is typically 20 to 30% too narrow, by our tests."], "caution": "Some of these results are doubtful; see the notes after them.", "structure": {"cell": {"a": 4.147, "b": 16.181, "c": 6.949}, "sites": [["Sr", "4a", 0, 0.203, 0], ["Ca", "4a", 0, 0.028, 0.3146], ["Zn", "4a", 0, 0.4083, 0.1597], ["P", "4a", 0, 0.1625, 0.5717], ["P", "4a", 0, 0.4419, 0.5216]], "relaxed_in": "r²SCAN", "starting_structure": "a calculated one from the Open Quantum Materials Database"}, "values": {"lines_allowed_by_symmetry": 27, "strongest_line_cm-1": 124, "strongest_line_percent_of_area": 22, "strongest_line_efficiency_1e-9_per_cm_per_sr": 470, "total_efficiency_1e-9_per_cm_per_sr": 2200, "lines": [{"frequency_cm-1": 87, "symmetry": "A1", "area_percent_of_strongest": 23, "kinetic_energy_and_motion": "Sr 60%, Zn 34%"}, {"frequency_cm-1": 91, "symmetry": "A2", "area_percent_of_strongest": 38, "kinetic_energy_and_motion": "Sr 87%"}, {"frequency_cm-1": 96, "symmetry": "B2", "area_percent_of_strongest": "<1", "kinetic_energy_and_motion": "Zn 67%, Sr 20%"}, {"frequency_cm-1": 98, "symmetry": "A1", "area_percent_of_strongest": 16, "kinetic_energy_and_motion": "Zn 61%, Sr 30%"}, {"frequency_cm-1": 105, "symmetry": "B1", "area_percent_of_strongest": "<1", "kinetic_energy_and_motion": "Sr 62%, Zn 17%, Ca 16%"}, {"frequency_cm-1": 117, "symmetry": "B2", "area_percent_of_strongest": 8, "kinetic_energy_and_motion": "Sr 73%, Zn 26%"}, {"frequency_cm-1": 123, "symmetry": "A2", "area_percent_of_strongest": 30, "kinetic_energy_and_motion": "Zn 73%"}, {"frequency_cm-1": 124, "symmetry": "A1", "area_percent_of_strongest": 100, "kinetic_energy_and_motion": "Sr 42%, Ca 25%, Zn 21%"}, {"frequency_cm-1": 143, "symmetry": "A1", "area_percent_of_strongest": 5, "kinetic_energy_and_motion": "Ca 58%, P 29%"}, {"frequency_cm-1": 151, "symmetry": "B2", "area_percent_of_strongest": "<1", "kinetic_energy_and_motion": "Zn 43%, Sr 38%"}, {"frequency_cm-1": 161, "symmetry": "B1", "area_percent_of_strongest": 4, "kinetic_energy_and_motion": "Zn 39%, Ca 32%, P 29%"}, {"frequency_cm-1": 170, "symmetry": "A1", "area_percent_of_strongest": 13, "kinetic_energy_and_motion": "Zn 32%, Sr 24%, Ca 23%"}, {"frequency_cm-1": 175, "symmetry": "B2", "area_percent_of_strongest": 14, "kinetic_energy_and_motion": "Ca 38%, P 30%, Sr 28%"}, {"frequency_cm-1": 185, "symmetry": "A2", "area_percent_of_strongest": "<1", "kinetic_energy_and_motion": "Ca 91%"}, {"frequency_cm-1": 212, "symmetry": "B2", "area_percent_of_strongest": 7, "kinetic_energy_and_motion": "P 66%, Zn 26%; stretches Zn–P"}, {"frequency_cm-1": 221, "symmetry": "A1", "area_percent_of_strongest": 30, "kinetic_energy_and_motion": "P 72%, Ca 19%"}, {"frequency_cm-1": 233, "symmetry": "A2", "area_percent_of_strongest": 17, "kinetic_energy_and_motion": "P 96%"}, {"frequency_cm-1": 240, "symmetry": "A1", "area_percent_of_strongest": 24, "kinetic_energy_and_motion": "P 75%, Ca 17%; stretches Zn–P"}, {"frequency_cm-1": 249, "symmetry": "B2", "area_percent_of_strongest": 7, "kinetic_energy_and_motion": "Ca 51%, P 44%"}, {"frequency_cm-1": 251, "symmetry": "A1", "area_percent_of_strongest": 48, "kinetic_energy_and_motion": "P 75%, Ca 24%; stretches Zn–P"}, {"frequency_cm-1": 258, "symmetry": "B1", "area_percent_of_strongest": 4, "kinetic_energy_and_motion": "P 69%, Ca 22%"}, {"frequency_cm-1": 265, "symmetry": "B2", "area_percent_of_strongest": 1, "kinetic_energy_and_motion": "P 59%, Ca 39%"}, {"frequency_cm-1": 269, "symmetry": "A2", "area_percent_of_strongest": "<1", "kinetic_energy_and_motion": "P 79%, Zn 19%; stretches Zn–P"}, {"frequency_cm-1": 272, "symmetry": "B1", "area_percent_of_strongest": 6, "kinetic_energy_and_motion": "P 73%; stretches Zn–P"}, {"frequency_cm-1": 277, "symmetry": "B2", "area_percent_of_strongest": 9, "kinetic_energy_and_motion": "P 93%; stretches Zn–P"}, {"frequency_cm-1": 290, "symmetry": "B2", "area_percent_of_strongest": 4, "kinetic_energy_and_motion": "P 61%, Ca 36%"}, {"frequency_cm-1": 299, "symmetry": "A1", "area_percent_of_strongest": 51, "kinetic_energy_and_motion": "P 80%"}], "optical_modes_by_where_symmetry_allows_them": {"Raman": "5A2", "Raman and infrared": "9A1 + 4B1 + 9B2"}, "mean_electronic_permittivity": 8.28}, "ground_state": {"method": "r²SCAN", "program": "dft", "energy_above_hull_meV_per_atom": 0, "magnetic_order": "none"}, "notes_on_the_results": {"notes": ["A spectrum might not resolve the strongest and the line at 123.0 cm⁻¹. As one line, they would have an efficiency of 616 × 10⁻⁹ per cm and steradian, but only vibrations that symmetry makes equal count as one line here.", "In the vibration at 124 cm⁻¹, with the largest move of an atom taken as 0.1 Å, the first-order changes of length include −0.08 to +0.12 Å for Zn–P (2.45 to 2.61 Å long, and changing most at 2.61), −0.01 to +0.04 Å for Ca–P (2.82 to 2.95 Å long, and changing most at 2.82) and −0.05 to +0.10 Å for Sr–P (3.05 to 3.13 Å long, and changing most at 3.05).", "For the three strongest lines, the sites with at least 15% of the kinetic energy are: Sr (42%), Ca (25%) and Zn (21%) in the A1 line at 124 cm⁻¹; P1 (69%) in the A1 line at 299 cm⁻¹; P2 (60%) and Ca (24%) in the A1 line at 251 cm⁻¹. An element's sites are numbered in the structure's order.", "With a least direct gap of only 1.47 eV in r²SCAN, the Raman strengths are rough, and in our test a gap of 1.2 eV gave ZnO the wrong strongest line. They grow fast as a gap narrows, so any error in the gap shows in them, and a laser of 2.33 eV that is near the real gap, or above it, gives other strengths, by resonance.", "Polar modes are given at their transverse frequencies, with only the Raman area that is scattered within about 15 cm⁻¹ of those. Their longitudinal and oblique waves scatter at other frequencies, up to 334 cm⁻¹, and are left out of the lines, the total and the shares."]}, "run_times": {"this_property": ["r²SCAN DFPT Γ-point phonons, permittivity and Born charges with their ground state (10 atoms, 135 k-points, 288-point k-mesh for the density and further k-points of its own for the field's response): 73 s on 16 vCPUs (AMD EPYC).", "r²SCAN DFPT Raman tensors and χ⁽²⁾ with their ground state (10 atoms, 48 k-points, 384-point k-mesh for the density and further k-points of its own for the field's response): 10 min on 16 vCPUs (Intel Xeon).", "Together these used 3.1 vCPU-hours."]}}